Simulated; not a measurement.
{"series": "acac* + O* → CH3C(O)CC(CH3)O* + OH* (acac is acetylacetonate, C5H7O2), on the clean faces of conductors", "what_changes": "the face", "about": "These values are gathered from the members' own records, and the series may have further members that aren't given here. A pair of members is compared in the methods that have both. The methods disagree on it if two put it in opposite orders, each by more than any stated margin, and it's otherwise too close to tell if one is within that margin. Signs are counted likewise. A percentage is null where the mean size is within the margin. Agreement between methods doesn't show that they're right.", "quantities": [{"quantity": "the reaction's energy, in eV", "methods_and_checks": ["Plane-wave PAW DFT. rev-vdW-DF2 made the structures and vibrations, from starts that learned potentials proposed, and r²SCAN+rVV10, optB88-vdW and RPBE are single points on those structures. optB88-vdW is close kin to rev-vdW-DF2, so their agreement shows little, and RPBE has no dispersion, so it binds large fragments too weakly. A star marks what is adsorbed. Each fragment is alone in its cell on a clean face, where a film that grows is crowded and rough. Energies are electronic, with no zero-point energy unless they say so. Against 9 binding energies of H, O and small molecules on Ru, Rh and Ir, derived from measurements, the mean absolute error was 0.33 eV (29% of the mean size) in rev-vdW-DF2, 0.49 (43%) in r²SCAN+rVV10, 0.33 (29%) in optB88-vdW and 0.29 (25%) in RPBE. In rev-vdW-DF2, all of them were too strong. RPBE's error is mostly that of NH₃ and two alkanes, which it binds too weakly or not at all. In rev-vdW-DF2, 7 differences between them of over 0.2 eV (0.61 on average) were 25% off, and 100% had the right sign. So rev-vdW-DF2 missed our pass mark (0.2 eV and 25%, with differences under 50% off and 85% right in sign). Trends between faces are barely tested. No measured case had a halogen, a precursor or a large ligand, or was on Mo or a compound."], "members": [{"member": "Ir(111)", "rev-vdW-DF2": -0.13, "r²SCAN+rVV10": -0.19, "optB88-vdW": -0.11, "RPBE": -0.26}, {"member": "Ir(211)", "rev-vdW-DF2": -0.09, "r²SCAN+rVV10": -0.12, "optB88-vdW": -0.11, "RPBE": -0.2}, {"member": "Mo(110)", "rev-vdW-DF2": 0.59, "r²SCAN+rVV10": 0.63, "optB88-vdW": 0.65, "RPBE": 0.53}], "agreement": {"margin": 0.05, "all methods but RPBE": {"on_each_member's_sign": {"agree": 3, "disagree": 0}, "on_each_pair's_order": {"agree": 2, "disagree": 0, "too_close_to_tell": 1}}, "all methods": {"on_each_member's_sign": {"agree": 3, "disagree": 0}, "on_each_pair's_order": {"agree": 2, "disagree": 0, "too_close_to_tell": 1}}, "r²SCAN+rVV10 against rev-vdW-DF2": {"on_each_member's_sign": {"agree": 3, "disagree": 0}, "on_each_pair's_order": {"agree": 2, "disagree": 0, "too_close_to_tell": 1}, "mean_difference": -0.0167, "mean_absolute_difference_as_percent_of_the_mean_size": 16.0, "mean_absolute_difference_in_changes_between_members_as_percent_of_their_mean_size": 13.9}, "optB88-vdW against rev-vdW-DF2": {"on_each_member's_sign": {"agree": 3, "disagree": 0}, "on_each_pair's_order": {"agree": 2, "disagree": 0, "too_close_to_tell": 1}, "mean_difference": 0.02, "mean_absolute_difference_as_percent_of_the_mean_size": 12.3, "mean_absolute_difference_in_changes_between_members_as_percent_of_their_mean_size": 11.1}, "RPBE against rev-vdW-DF2": {"on_each_member's_sign": {"agree": 3, "disagree": 0}, "on_each_pair's_order": {"agree": 2, "disagree": 0, "too_close_to_tell": 1}, "mean_difference": -0.1, "mean_absolute_difference_as_percent_of_the_mean_size": 37.0, "mean_absolute_difference_in_changes_between_members_as_percent_of_their_mean_size": 9.7}}}, {"quantity": "the barrier, as the rise from the reactants to the highest of them, the top and the products, in eV", "methods_and_checks": ["Plane-wave PAW DFT. rev-vdW-DF2 made the structures and vibrations, from starts that learned potentials proposed, and r²SCAN+rVV10, optB88-vdW and RPBE are single points on those structures. optB88-vdW is close kin to rev-vdW-DF2, so their agreement shows little, and RPBE has no dispersion, so it binds large fragments too weakly. A star marks what is adsorbed. Each fragment is alone in its cell on a clean face, where a film that grows is crowded and rough. Energies are electronic, with no zero-point energy unless they say so. Against 15 barriers of small molecules on Ru, Rh, Ir and NiAl, derived from measurements (three are those of functionals that match molecular beams, one of them RPBE), the mean absolute error was 0.41 eV (46% of the mean size) in rev-vdW-DF2, 0.50 (55%) in r²SCAN+rVV10, 0.35 (39%) in optB88-vdW and 0.16 (18%) in RPBE. On average rev-vdW-DF2 put the 7 from the gas 0.56 eV (77%) too low, the 5 splittings on the surface 0.29 eV (31%) too low and the 3 recombinations 0.28 eV (22%) too high. In rev-vdW-DF2, 29 differences between them of over 0.2 eV (0.87 on average) were 58% off, and 86% had the right sign. So rev-vdW-DF2 missed our pass mark (0.2 eV and 25%, with differences under 50% off and 85% right in sign). RPBE met it. Trends between faces are barely tested. No measured case had a halogen, a precursor or a large ligand, or was on Mo or a silicide."], "members": [{"member": "Ir(111)", "rev-vdW-DF2": 0.83, "r²SCAN+rVV10": 0.88, "optB88-vdW": 0.83, "RPBE": 0.64}, {"member": "Ir(211)", "rev-vdW-DF2": 1.92, "r²SCAN+rVV10": 2.01, "optB88-vdW": 1.88, "RPBE": 2.28}, {"member": "Mo(110)", "rev-vdW-DF2": 1.54, "r²SCAN+rVV10": 1.54, "optB88-vdW": 1.69, "RPBE": 1.65}], "agreement": {"margin": 0.05, "all methods but RPBE": {"on_each_member's_sign": {"agree": 3, "disagree": 0}, "on_each_pair's_order": {"agree": 3, "disagree": 0}}, "all methods": {"on_each_member's_sign": {"agree": 3, "disagree": 0}, "on_each_pair's_order": {"agree": 3, "disagree": 0}}, "r²SCAN+rVV10 against rev-vdW-DF2": {"on_each_member's_sign": {"agree": 3, "disagree": 0}, "on_each_pair's_order": {"agree": 3, "disagree": 0}, "mean_difference": 0.0467, "mean_absolute_difference_as_percent_of_the_mean_size": 3.3, "mean_absolute_difference_in_changes_between_members_as_percent_of_their_mean_size": 8.3}, "optB88-vdW against rev-vdW-DF2": {"on_each_member's_sign": {"agree": 3, "disagree": 0}, "on_each_pair's_order": {"agree": 3, "disagree": 0}, "mean_difference": 0.0367, "mean_absolute_difference_as_percent_of_the_mean_size": 4.4, "mean_absolute_difference_in_changes_between_members_as_percent_of_their_mean_size": 17.4}, "RPBE against rev-vdW-DF2": {"on_each_member's_sign": {"agree": 3, "disagree": 0}, "on_each_pair's_order": {"agree": 3, "disagree": 0}, "mean_difference": 0.0933, "mean_absolute_difference_as_percent_of_the_mean_size": 15.4, "mean_absolute_difference_in_changes_between_members_as_percent_of_their_mean_size": 50.5}}}]}